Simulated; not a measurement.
{"material": "amorphous As₄₆Se₅₄", "nominal_atomic_percent": {"As": 46.0, "Se": 54.0}, "how_its_cells_were_made": "A learned potential (a NEP) cooled 6 melts of about 100 atoms (starting temperature 1200 K) at 0.7 K/ps, under 0.3 GPa, and another, PET-MAD, annealed them. VASP, in r²SCAN+rVV10 without spin, then relaxed each glass's atoms and volume at 0 K. The melts were cooled under a load, which was chosen to bring six trial glasses near their measured densities. So fast a quench leaves more disorder than a real glass has, and the composition may really crystallise or unmix.", "cells": 6, "density": {"method": "The volume that VASP's r²SCAN+rVV10 gave after the learned potential's quench.", "known_error": "It was about 4% under the measured density in 32 chalcogenide glasses and films.", "g_per_cm3": 4.43}, "thermal_conductivity": {"method": "Calculated by the harmonic theory of Allen and Feldman, in r²SCAN+rVV10 without spin, by our plane-wave PAW DFT code. That relaxed each cell's atoms again at its volume, to 0.003 eV/Å, and found its force constants by perturbation theory, at 300 eV and Γ. They were interpolated to 4×4×4 wavevectors, with the long-ranged forces of the Born charges. A mode's diffusivity sums its couplings to the others by the heat flux, and we gave that sum's delta function a Gaussian's standard deviation of 0.38 to 0.39 meV, which is four spacings of the lower half of the modes. The modes have Bose–Einstein statistics, and the structure is frozen at every temperature. Anharmonicity, the long free paths of sound waves, any electrons' heat and a film's interfaces are left out.", "known_error": "It usually reads low, and it failed its check on changes. For about 35 chalcogenide glasses and films at room temperature, it gave a median of about 0.75 of the measured value, and 0.6 to 1.15 for eight in ten. Most bulk selenides read about 0.7, as did Ge₂Sb₂Te₅, the best-measured film, while one laboratory's films and two Te-rich glasses mostly read high. It followed the changes among bulk Ge–Ga–Se glasses, but among like tellurides it did worse than assuming none. Other temperatures are unchecked, and many such glasses soften or crystallise below 600 K.", "numerical_tests": "In tests on about ten chalcogenide cells, another k-point moved the value at 300 K by up to 4%, and the recommended 500 eV by about 1% at most. Leaving out the Born charges' forces lowered it by 2 to 6%. VASP's force constants, with our own sum, gave 7% more in one cell. Twice the atoms moved GeSe₂'s by −1 ± 3%.", "at_300_k_w_per_m_k": 0.158, "its_standard_error_over_the_cells": 0.006, "by_cell_at_300_k_w_per_m_k": {"1": 0.181, "2": 0.153, "3": 0.157, "4": 0.145, "5": 0.164, "6": 0.144}, "thermal_diffusivity_at_300_k_mm2_per_s": 0.116, "by_temperature_w_per_m_k": {"100 K": 0.14, "150 K": 0.15, "200 K": 0.154, "250 K": 0.156, "300 K": 0.158, "400 K": 0.159, "500 K": 0.16, "600 K": 0.16}}, "minimum_thermal_conductivity": {"method": "Cahill and Pohl's formula, for comparison, with the speeds of sound from Voigt's averages of VASP's r²SCAN+rVV10 elastic constants. For those a learned potential proposed how the ions follow a strain.", "known_error": "It reads high. For about 35 chalcogenides, the value at 300 K was a median 1.3 times the measured one, and 1.1 to 2.1 for eight in ten. Such cells' Young's moduli average about 14% under the measured ones, so the speeds are probably a little low.", "longitudinal_and_transverse_speeds_km_per_s": [2.28, 1.2], "at_300_k_w_per_m_k": 0.27, "at_high_temperature_w_per_m_k": 0.28}, "thermodynamics": {"method": "Our harmonic sums over the same r²SCAN+rVV10 modes of our DFT code, at constant volume.", "known_error": "They weren't checked against measurements. They leave out anharmonicity, expansion, the glass transition and the configurational entropy.", "heat_capacity_j_per_g_k": {"100 K": 0.225, "150 K": 0.269, "200 K": 0.29, "250 K": 0.301, "300 K": 0.307, "400 K": 0.314, "500 K": 0.317, "600 K": 0.319}, "vibrational_entropy_at_300_k_j_per_k_and_mole_of_atoms": 41.6, "zero_point_energy_mev_per_atom": 26.4}, "vibrations": {"method": "Our sums over the same harmonic r²SCAN+rVV10 modes and Allen–Feldman diffusivities of our DFT code, with the cells pooled. A participation ratio is 1 where all atoms share a mode's energy equally.", "known_error": "They weren't checked against measurements. In four cells of various glasses, VASP's wavenumbers agreed within about 5 cm⁻¹ (root mean square). So small a cell describes the lowest band poorly, and overstates a localised mode's participation ratio.", "columns": ["per cent of the modes", "their mean diffusivity in mm²/s", "per cent of the conductivity at 300 K", "their mean participation ratio at Γ", "per cent of the infrared intensity at Γ, by the Born charges of every cell"], "by_wavenumber_per_cm": {"0 to 20": [2.9, 0.422, 11.1, 0.42, 0.1], "20 to 40": [9.0, 0.277, 22.7, 0.47, 0.8], "40 to 60": [10.9, 0.204, 20.1, 0.47, 1.5], "60 to 80": [10.2, 0.16, 14.7, 0.45, 1.8], "80 to 100": [9.7, 0.119, 10.3, 0.43, 2.6], "100 to 120": [8.6, 0.085, 6.5, 0.37, 2.6], "120 to 140": [5.3, 0.041, 1.9, 0.24, 1.9], "140 to 160": [2.5, 0.022, 0.5, 0.13, 1.1], "160 to 180": [0.6, 0.012, 0.1, 0.05, 4.3], "180 to 200": [1.7, 0.018, 0.3, 0.08, 10.0], "200 to 220": [7.6, 0.04, 2.6, 0.19, 32.1], "220 to 240": [10.7, 0.044, 3.8, 0.27, 21.6], "240 to 260": [11.8, 0.037, 3.5, 0.28, 12.2], "260 to 280": [7.6, 0.031, 1.9, 0.2, 6.7], "280 to 300": [0.8, 0.01, 0.1, 0.09, 0.6]}}, "dielectric_response": {"method": "Perturbation theory in r²SCAN+rVV10 by our DFT code, on one shifted k-point, with the ions' part from the harmonic modes at Γ. One soft mode can dominate that part in a cell, so these are medians over every cell.", "known_error": "These weren't checked against measurements, and defect levels in a quenched cell's gap can inflate them. In 99 chalcogenide cells the electronic constant was a median 6% above that of a method in VASP, and the static one 9%. In cells 2, 5 and 6, the program warned that the k-points may be too few for this response.", "electronic_dielectric_constant": 8.8, "static_dielectric_constant": 12.4, "mean_born_charges_e": {"As": 1.4, "Se": -1.2}}, "run_times": ["r²SCAN+rVV10 relaxation, perturbation theory with a field and Allen–Feldman sums in our DFT code, 6 runs (100 atoms): 930 to 1,196 s each on 16 vCPUs (AMD EPYC)."]}